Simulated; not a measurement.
{"step": "CH2* → CH* + H*", "face": "Al₃Sc(111)", "about": "Part of a network of reactions for the thermal atomic layer deposition of Al3Sc on itself. The slab was cut from the crystal at rev-vdW-DF2's lattice (a = 4.094 Å), and is 7.3 Å thick, with its lowest 50% of atoms held and Al and Sc outermost. In rev-vdW-DF2 it had the lowest surface energy of 9 endings of 5 low-index faces that aren't polar, each in its smallest cell, at chemical potentials midway between those of the film's equilibria with its two neighbouring solids. In rev-vdW-DF2's tests of this slab with Cl, CO and an adatom, a finer k-mesh than the energies' moved an energy of adsorption by up to 0.03 eV (2.3%), a wider cell (where the site was the same) by 0.04 eV (2.8%), and more held layers by 0.11 eV (7.6%), where the percentages are of those energies' mean size.", "method": "Plane-wave PAW DFT in our DFT code. rev-vdW-DF2 made the structures and vibrations, from starts that learned potentials proposed, and r²SCAN+rVV10, optB88-vdW and RPBE are single points on those structures. optB88-vdW is close kin to rev-vdW-DF2, so their agreement shows little, and RPBE has no dispersion, so it binds large fragments too weakly. A star marks what is adsorbed. Each fragment is alone in its cell on a clean face, where a film that grows is crowded and rough. Energies are electronic, with no zero-point energy unless they say so. The slab is Al48Sc16, with its lowest 32 atoms held, in a cell of 1.16 nm² by 22.5 Å, with a dipole correction. Its k-mesh is 2×2 shifted for structures and 3×3 shifted for energies, which are extrapolated from a Gaussian smearing of 0.2 eV. Each energy had a search for lower electronic states. rev-vdW-DF2's also tested for a magnet, and the other methods have spin only where it found one. Wavenumbers are with the slab held still, so by the reduced mass the stretch of a bond to one of its atoms is too low, by up to about half where that atom is much the lighter. Reactants and products are each at their lowest found, and apart, from runs that aren't among those timed here. Atoms count as bonded within 1.22 times the sum of their covalent radii plus 0.1 Å, and hollows of different stacking aren't told apart.", "search": "The learned potential PET-MAD began 18 scans and 40 guesses with the bonds half made, and refined the lowest, which it also tried at 24 other places. Another learned potential climbed from 32 copies of the lowest tops. DFT tried 2 of the lowest paths, and a lower one may exist. Moves between sites and conformers are taken to be faster than the step. One calculator jumped between all these structures, which is the likely cause of any warning on its trajectory's energy.", "known_errors": ["Against 15 barriers of small molecules on Ru, Rh, Ir and NiAl, derived from measurements (three are those of functionals that match molecular beams, one of them RPBE), the mean absolute error was 0.41 eV (46% of the mean size) in rev-vdW-DF2, 0.50 (55%) in r²SCAN+rVV10, 0.35 (39%) in optB88-vdW and 0.16 (18%) in RPBE. On average rev-vdW-DF2 put the 7 from the gas 0.56 eV (77%) too low, the 5 splittings on the surface 0.29 eV (31%) too low and the 3 recombinations 0.28 eV (22%) too high. In rev-vdW-DF2, 29 differences between them of over 0.2 eV (0.87 on average) were 58% off, and 86% had the right sign. So rev-vdW-DF2 missed our pass mark (0.2 eV and 25%, with differences under 50% off and 85% right in sign). RPBE met it. Trends between faces are barely tested. No measured case had a halogen, a precursor or a large ligand, or was on Mo or a silicide.", "A random 162 steps were searched again on PET-MAD alone, about three times as hard and from another seed. In rev-vdW-DF2 its top was over 0.1 eV lower (about 14% of a typical barrier) in 24, and that much higher in 11. Only 10 of the lower ones were converged saddles that lead to the products, and those were at most 0.5 eV lower.", "As a test of the program alone, VASP made r²SCAN+rVV10 single points on the same structures for 1099 steps of smaller fragments without spin. Its barriers differed from our DFT code's by a mean 0.004 eV (0.6% of their mean size), and by at most 0.03."], "outcome": "The top is a saddle that was converged on DFT's forces, with a negative curvature along its mode. DFT relaxations from its two sides gave the structures before and after it. Those could stop at 0.05 eV/Å, so either may be a shelf and no true minimum.", "top_above_the_reactants_eV": {"rev-vdW-DF2": 1.29, "r²SCAN+rVV10": 1.38, "optB88-vdW": 1.29, "RPBE": 1.33, "range": "0.09 eV, 7% of their mean size (0.09 eV without RPBE)"}, "reaction_energy_eV": {"rev-vdW-DF2": 0.47, "r²SCAN+rVV10": 0.41, "optB88-vdW": 0.41, "RPBE": 0.58, "range": "0.17 eV, 36% of their mean size (0.06 eV without RPBE)", "signs": "agree"}, "rates": {"about": "By transition-state theory, at kT/h over the highest in free energy of the top and the two sides, with no tunnelling, diffusion or count of equivalent paths. Where two fragments meet, a constant is per site, and is to be multiplied by both coverages. The adsorbate's atoms vibrate harmonically on a rigid slab, with imaginary modes and those under 50 cm⁻¹ raised to that, which understates the entropy of what is loosely bound.", "°C": [200, 300, 400], "forward": {"rev-vdW-DF2_zero_point_change_to_the_top_eV": -0.17, "rev-vdW-DF2_prefactor_over_the_top_at_300_°C_per_s": "1.1e+13", "log10_rate_constant_per_s": {"rev-vdW-DF2": [1.1, 3.2, 4.7], "r²SCAN+rVV10": [0.0, 2.3, 4.0], "optB88-vdW": [1.0, 3.2, 4.7], "RPBE": [0.6, 2.8, 4.4], "range": [1.1, 0.9, 0.7], "range_without_RPBE": [1.1, 0.9, 0.7]}}, "backward": {"rev-vdW-DF2_zero_point_change_to_the_top_eV": -0.03, "rev-vdW-DF2_prefactor_over_the_top_at_300_°C_per_s": "9.3e+12", "log10_rate_constant_per_s": {"rev-vdW-DF2": [4.6, 6.1, 7.1], "r²SCAN+rVV10": [2.8, 4.6, 5.9], "optB88-vdW": [3.8, 5.4, 6.6], "RPBE": [5.2, 6.6, 7.6], "range": [2.4, 2.0, 1.7], "range_without_RPBE": [1.8, 1.5, 1.2]}}}, "in_rev-vdW-DF2": {"apart": {"CH2*": "C to 2 Al and 1 Sc; H to 1 Sc", "CH*": "C to 3 Al and 1 Sc", "H*": "H to 2 Al and 1 Sc"}, "along_the_path": {"before": {"eV_against_the_top_on_the_structures_mesh": -1.31, "parting_C1–H2_Å": 1.12, "bonded": "C to 2 Al and 1 Sc; H to 1 Sc"}, "top": {"eV_against_the_top_on_the_structures_mesh": 0.0, "parting_C1–H2_Å": 1.71, "bonded": "C to 2 Al and 1 Sc; H to 1 Al and 1 Sc"}, "after": {"eV_against_the_top_on_the_structures_mesh": -0.58, "parting_C1–H2_Å": 3.16, "bonded": "C to 2 Al and 1 Sc; H to 2 Al and 1 Sc"}}, "at_the_top": {"bonds_to_the_slab_Å": {"C1–Al(s)": [2.03, 2.09], "C1–Sc(s)": [2.13], "H2–Sc(s)": [1.96], "H2–Al(s)": [1.97]}, "own_bonds_Å": {"C1–H3": 1.1}, "bader_charge_e": -2.01, "bader_charges_e": {"C1": -1.61, "H2": -0.45, "H3": 0.05}, "work_function_eV": {"clean": 4.43, "with_it": 4.4}, "d_band_centre_of_the_bonded_atoms_when_clean_eV": 1.95, "largest_move_of_a_slab_atom_Å": 0.18, "wavenumbers_cm-1": "1081i 311 395 502 597 635 778 1267 3020", "structure_Å": "C1 0.00 0.00 1.14; H2 1.63 -0.52 1.11; H3 -0.28 -0.27 2.16; Sc(s) 1.39 0.95 -0.17; Al(s) -1.49 1.00 0.07; Al(s) -0.14 -1.65 -0.04; Al(s) 2.94 -1.48 -0.01"}}, "run_times": ["a search for a fragment's poses with the learned potential PET-MAD (67 atoms): 93 s on 16 vCPUs (AMD EPYC).", "a search for a step's saddles with the learned potential PET-MAD (67 atoms): 785 s on 16 vCPUs (AMD EPYC).", "rev-vdW-DF2 search for a saddle and its ends in our DFT code, with the learned potential PET-MAD choosing the steps (67 atoms): 524 s on 16 vCPUs (AMD EPYC).", "rev-vdW-DF2 relaxation of a slab in our DFT code (64 atoms): 17 s on 16 vCPUs (AMD EPYC).", "rev-vdW-DF2 single point on a slab in our DFT code, with a search for lower electronic states, 3 runs (64 to 67 atoms): 12 to 216 s each on 16 vCPUs (AMD EPYC).", "r²SCAN+rVV10 single point on a slab in our DFT code, with a search for lower electronic states, 2 runs (64 to 67 atoms): 69 to 103 s each on 16 vCPUs (AMD EPYC).", "optB88-vdW single point on a slab in our DFT code, with a search for lower electronic states, 2 runs (64 to 67 atoms): 29 to 38 s each on 16 vCPUs (AMD EPYC).", "RPBE single point on a slab in our DFT code, with a search for lower electronic states, 2 runs (64 to 67 atoms): 25 to 28 s each on 16 vCPUs (AMD EPYC).", "searches for saddles and their ends with a learned potential, and not DFT (67 atoms): 14 s on one shared H100.", "rev-vdW-DF2 force constants of an adsorbate by finite differences in our DFT code (67 atoms): 203 s on 16 vCPUs (AMD EPYC)."]}